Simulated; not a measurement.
{"formula": "Rb4CdV5O15Cl", "space_group": "P4", "property": "Pockels effect", "method": {"name": "r²SCAN perturbation theory for χ⁽²⁾, the Raman tensors, the Born charges and the vibrations at Γ, in a clamped cell at 0 K and at low optical frequency", "program": "The DFT code, with our own scripts for combining those by Veithen, Gonze and Ghosez's formula", "known_error": "In our tests on ten bulk crystals with gaps over 1.5 eV in r²SCAN, a main entry was typically 16% from the measured one and 0.6 to 1.3 times it, but three or four times off against films of AlN and GaN, and other entries were rougher."}, "notes": ["r is in Voigt's notation, with x, y and z along a, b and c. Symmetry gives the entries that aren't listed, and all change sign in the inverted crystal.", "Each largest value is over all polarisations of the light and directions of the field. The field's sense, which isn't given, is the one that makes r positive, and its parts' signs follow that.", "A field E changes the refractive index n by −n³rE/2.", "The remaining notes are on the crystal's structure and ground state.", "In our tests on thirteen oxides of pentavalent V, the gap in r²SCAN was from 13% narrower than the measured one to 30% wider, and more often wider."], "structure": {"cell": {"a": 9.14, "c": 5.579}, "sites": [["Rb", "4d", 0.164, 0.325, 0], ["Cd", "1a", 0, 0, 0.5659], ["V", "1b", 0.5, 0.5, 0.5464], ["V", "4d", 0.1426, 0.6175, 0.5212], ["O", "1b", 0.5, 0.5, 0.2626], ["O", "2c", 0, 0.5, 0.6338], ["O", "4d", 0.1135, 0.7865, 0.624], ["O", "4d", 0.1415, 0.6155, 0.2285], ["O", "4d", 0.3097, 0.5529, 0.6354], ["Cl", "1a", 0, 0, 0.1016]], "relaxed_in": "r²SCAN", "starting_structure": "a measured one from the Crystallography Open Database"}, "values": {"largest_r_pm_per_V": 4.54, "largest_n3r_pm_per_V": 26.1, "largest_n3r_over_the_permittivity_along_the_field_pm_per_V": 2.88, "of_the_largest_r": {"light_polarised": "at θ = 48° from z, at any φ", "field": "at θ = 62° from z and at the light's φ minus 7°", "electrons_part_pm_per_V": 2.12, "ions_part_pm_per_V": 2.42, "clamped_permittivity_along_the_field": 11.4, "vibrations_that_give_most": [{"frequency_cm-1": 44, "part_pm_per_V": -0.88, "kinetic_energy": "59% on Rb, 24% on O and 12% on V"}, {"frequency_cm-1": 685, "part_pm_per_V": 0.72, "kinetic_energy": "71% on O and 29% on V"}, {"frequency_cm-1": 452, "part_pm_per_V": 0.65, "kinetic_energy": "55% on O and 45% on V"}]}, "of_the_largest_n3r_over_the_permittivity": {"light_polarised": "at θ = 67° from z, at any φ", "field": "at θ = 21° from z and at the light's φ minus 7°", "refractive_index": 1.845, "r_pm_per_V": 3.44, "electrons_part_pm_per_V": 1.72, "ions_part_pm_per_V": 1.72, "clamped_permittivity_along_the_field": 7.5}, "r_pm_per_V": {"r51": -3.99, "r13": -2.78, "r33": -1.37, "r41": -0.49}, "electrons_parts_pm_per_V": {"r51": -1.9, "r13": -1.48, "r33": -0.4, "r41": 0.0}, "ions_parts_pm_per_V": {"r51": -2.1, "r13": -1.3, "r33": -0.97, "r41": -0.49}, "refractive_indices_for_light_polarised": {"across c": 1.885, "along c": 1.667}}, "ground_state": {"method": "r²SCAN", "program": "dft", "energy_above_hull_meV_per_atom": 0, "magnetic_order": "none"}, "notes_on_the_results": {"notes": ["The electrons' response keeps r²SCAN's own gap, which is about 2.4 eV on its k-mesh, though a mesh can miss the band edges. The cell is clamped, as above its acoustic resonances, so the part that a piezoelectric strain adds is left out.", "The product n³r is largest for about the same light and field as r."]}, "run_times": {"this_property": ["r²SCAN DFPT Raman tensors and χ⁽²⁾ with their ground state (26 atoms, 36 k-points, further k-points of its own for the field's response): 2.4 min on 16 vCPUs (Intel Xeon).", "r²SCAN DFPT Γ-point phonons, permittivity and Born charges with their ground state (26 atoms, 45 k-points, further k-points of its own for the field's response): 2.8 min on 16 vCPUs (Intel Xeon).", "Together these used 83 vCPU-minutes."]}}